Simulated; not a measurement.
{"formula": "Sr2Ti13O22", "space_group": "C2", "property": "refractive index and optical absorption", "method": {"name": "r²SCAN+U by independent particles, moved to HSE06's gap, without excitons, local fields, phonons or spin–orbit coupling", "program": "dft", "known_error": "We have no test on magnets, and in our tests on 54 other crystals with direct gaps over 1.2 eV, it missed the refractive index measured below the gap by 3% on average."}, "notes": ["In a magnet one shift for all transitions is crude, and those within an ion's own shell, which colour many such crystals, are missing.", "HSE06 can hold up moments and open a false gap in a compound that is really a metal, as many with one d electron or a mixed valence are.", "The onsets share the error of HSE06's gap. In our tests on seven magnetic oxides of Ti or V, HSE06's gap was 0.9 to 2.2 eV wider than the measured one.", "Coordinates of k are in the reciprocal axes of the conventional cell.", "The remaining notes are on the crystal's structure and ground state.", "r²SCAN+U can choose the wrong magnetic order, or give one to a crystal that really has none.", "A U can give moments to a compound with one d electron that really has none, as it does the metal SrVO₃, and VO₂, whose ions really pair.", "With a U, an order of the d orbitals can distort a crystal far more than it really does."], "caution": "The crystal's structure or ground state is in some doubt; see the notes after the results.", "structure": {"cell": {"a": 11.66, "b": 10.222, "c": 14.093, "beta": 90.14}, "sites": [["Sr", "4c", 0.2451, 0, 0.3409], ["Sr", "4c", 0.2455, 0.3318, 0.1583], ["Ti", "4c", 0.0004, 0.982, 0.0979], ["Ti", "4c", 0.0006, 0.3495, 0.5987], ["Ti", "4c", 0.0037, 0.4798, 0.9007], ["Ti", "4c", 0.004, 0.8536, 0.5988], ["Ti", "4c", 0.0059, 0.1682, 0.2522], ["Ti", "4c", 0.0182, 0.6679, 0.7491], ["Ti", "4c", 0.1191, 0.0987, 0.5688], ["Ti", "4c", 0.1189, 0.2338, 0.93], ["Ti", "4c", 0.1194, 0.7338, 0.0682], ["Ti", "4c", 0.1202, 0.6012, 0.4314], ["Ti", "4c", 0.2476, 0.5007, 0.9164], ["Ti", "4c", 0.2476, 0.6662, 0.2497], ["Ti", "4c", 0.2497, 0.3335, 0.4163], ["O", "2a", 0, 0.1388, 0], ["O", "2a", 0, 0.6245, 0], ["O", "2b", 0, 0.1957, 0.5], ["O", "2b", 0, 0.7082, 0.5], ["O", "4c", 0.004, 0.5291, 0.6552], ["O", "4c", 0.0061, 0.3123, 0.1592], ["O", "4c", 0.0061, 0.803, 0.8461], ["O", "4c", 0.0074, 0.0225, 0.3432], ["O", "4c", 0.1161, 0.7522, 0.3284], ["O", "4c", 0.1193, 0.4207, 0.4994], ["O", "4c", 0.1203, 0.9126, 0.0004], ["O", "4c", 0.121, 0.5827, 0.1731], ["O", "4c", 0.122, 0.0639, 0.1725], ["O", "4c", 0.1229, 0.4091, 0.0009], ["O", "4c", 0.1238, 0.0785, 0.8294], ["O", "4c", 0.1239, 0.9242, 0.4994], ["O", "4c", 0.1249, 0.2692, 0.3266], ["O", "4c", 0.1305, 0.5675, 0.8198], ["O", "4c", 0.1309, 0.2545, 0.6718], ["O", "4c", 0.1306, 0.7663, 0.6793], ["O", "4c", 0.2462, 0.0167, 0.6468], ["O", "4c", 0.2456, 0.6646, 0.9873], ["O", "4c", 0.2463, 0.6684, 0.5134], ["O", "4c", 0.2472, 0.3171, 0.8532]], "relaxed_in": "r²SCAN+U (U = 1.4 eV on Ti)", "starting_structure": "a guess, made by putting other elements into another crystal's structure, and relaxing or resizing it with learned potentials"}, "values": {"refractive_index_at_long_wavelengths": 2.6, "electronic_permittivity": 6.75, "refractive_index_at_589_nm": 3.18, "refractive_index_at_589_nm_by_polarisation": {"at 26° from c": 2.8, "along b": 3.35, "at 26° from a": 3.37}, "birefringence_at_long_wavelengths": 0.107, "birefringence_at_589_nm": 0.568, "abbe_number": null, "onset_of_direct_absorption_at_1_per_μm_eV": 1.71, "onset_above_band_gap_eV": 0.11, "onset_of_direct_absorption_at_10_per_μm_eV": 1.88, "direct_absorption_at_589_nm_per_μm": 31, "efficiency_of_an_ideal_solar_cell_0.5_μm_thick_by_direct_absorption_percent": 26.8}, "ground_state": {"method": "r²SCAN+U", "program": "dft", "energy_above_hull_meV_per_atom": 5, "magnetic_order": "antiferromagnetic", "kind_of_order_is_decided_in_this_method": false}, "notes_on_the_results": {"notes": ["Every transition is moved up by 0.71 eV, which makes the least direct gap 1.67 eV, as in HSE06. The band gap in HSE06 is 1.61 eV, and without phonons nothing is absorbed between the two.", "The transition across r²SCAN+U's least direct gap, at a point near k = (0.65, 0.19, −0.11), is forbidden or nearly so: its Kane energy 2|p|²/m is under 0.01 eV. No transition at that point up to 3.0 eV higher has a mean Kane energy of 1 eV.", "The polarisations' onsets lie close together: their spread, from where one reaches 1 per μm to where all do, is 0.05 eV.", "Up to 9 eV, the mean ε₂, smoothed by 0.1 eV, has peaks of 8.6 at 2.2 eV and 1.3 at 4.4 eV.", "Light of 589 nm lies above the direct gap, so the index there is the real part of a complex one, which we haven't tested and which can change fast with the wavelength. The mean index doesn't rise from 656 nm to 486, where it is 3.72 and 2.24, so it has no Abbe number.", "Sunlight (AM1.5G) offers 25.3 mA/cm² above the band gap of 1.61 eV, of which a film 500 nm thick on a mirror, with no reflection at its front, absorbs 22.3 by direct transitions. With only the radiative loss of a perfect absorber with that gap, a film's efficiency would be 26.8%.", "The remaining notes are on the crystal's structure and ground state.", "The crystal's structure is within 0.1 Å of space group C222_1.", "The crystal's relaxation began in space group C222_1 with 74 atoms in the primitive cell, and didn't keep that symmetry.", "The lowest calculated mixture of competing phases rests on the fitted energy of Ti, with which that metal's compounds are usually off by 0.1 eV for each of its atoms, and seldom by over 0.3. Alloys and other metal-rich compounds of Ti are left out in r²SCAN+U, and one of them might lower the mixture.", "The magnetic order is undecided, since the lowest states are too close to rank with confidence.", "Against the structure on which the magnetic orders were first compared, the lowest one's relaxation shifts atoms by up to 0.13 Å."]}, "run_times": {"this_property": ["r²SCAN+U relaxation (74 atoms, 50 k-points, spin-polarised, 2 steps): 56 min on 16 vCPUs (Intel Xeon).", "HSE06 single point with band energies (74 atoms, 9 k-points, bands at 3 k-points, spin-polarised): 4.0 min on 32 vCPUs (AMD EPYC).", "r²SCAN+U single point with independent-particle optics (74 atoms, 50 k-points, 651 bands, k·p interpolation between the k-points, spin-polarised): 29 min on 16 vCPUs (Intel Xeon).", "r²SCAN+U single point with independent-particle optics (74 atoms, 50 k-points, 1 k-point for the optics, 240 empty bands, spin-polarised): 29 min on 16 vCPUs (AMD EPYC).", "Together these used 32 vCPU-hours."]}}